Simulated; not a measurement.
{"formula": "Ag3As11", "space_group": "Cm", "property": "effective masses", "method": {"name": "r²SCAN+rVV10 without spin–orbit coupling or phonons, as the bare bands' conductivity masses, averaged over each edge's carriers at 300 K", "program": "The DFT code and BoltzTraP2 26.3.1", "known_error": "In our tests against HSE06 with spin–orbit coupling, r²SCAN's mean masses were 8% off for the electrons of 12 semiconductors and 13% off for the holes of nine, which were mostly too light."}, "notes": ["A carrier's mass is the harmonic mean over directions.", "The distance to the next band is the least at one k-point, among the states within 0.1 eV of the edge.", "Coordinates of k are in the reciprocal axes of the conventional cell."], "caution": "The crystal's structure or ground state is in some doubt; see the notes after the results.", "values": {"electron_mass_mₑ": 0.22, "electron_masses_by_direction_mₑ": {"at 21° from the normal to the ab plane": 0.16, "at 2° from [10−1]": 0.22, "along b": 0.38}, "electron_density_of_states_mass_mₑ": 0.23, "effective_density_of_conduction_states_at_300_K_per_cm3": 2.7e+18, "conduction_bottom_at": "zone-boundary point k = (1, 0, −0.5)", "distance_to_the_next_conduction_band_eV": 0.65, "hole_mass_mₑ": 0.45, "hole_masses_by_direction_mₑ": {"at 8° from c": 0.25, "at 8° from the normal to the bc plane": 0.61, "along b": 1.0}, "hole_density_of_states_mass_mₑ": 0.56, "effective_density_of_valence_states_at_300_K_per_cm3": 1e+19, "valence_top_at": "Γ", "distance_to_the_next_valence_band_eV": 0.2}, "structure": {"cell": {"a": 14.088, "b": 8.021, "c": 6.984, "beta": 119.92}, "sites": [["Ag", "2a", 0, 0, 0], ["Ag", "2a", 0.302, 0, 0.8319], ["Ag", "2a", 0.6154, 0, 0.8458], ["As", "2a", 0.1081, 0, 0.788], ["As", "2a", 0.5123, 0, 0.0685], ["As", "2a", 0.7876, 0, 0.7892], ["As", "4b", 0.0163, 0.2417, 0.5615], ["As", "4b", 0.0729, 0.2441, 0.2815], ["As", "4b", 0.267, 0.2619, 0.5573], ["As", "4b", 0.3279, 0.345, 0.2991]], "relaxed_in": "r²SCAN+rVV10", "starting_structure": "a calculated one from the Open Quantum Materials Database"}, "ground_state": {"method": "r²SCAN+rVV10", "program": "dft", "energy_above_hull_meV_per_atom": 45, "magnetic_order": "none"}, "notes_on_the_results": {"notes": ["The remaining notes are on the crystal's structure and ground state.", "In r²SCAN+rVV10, a gap as narrow as this crystal's is often half the real one, or less."]}, "run_times": {"this_property": ["r²SCAN+rVV10 single point with band energies, 6 runs (14 atoms, 72 k-points): from 22 s (bands at 46 k-points) to 58 s (bands at 244 k-points) on 16 vCPUs (AMD EPYC), summing to 4.3 min.", "BoltzTraP2, band interpolation and Boltzmann transport (14 atoms, 4 bands, 771 irreducible k-points): 18 s on 4 vCPUs (Intel Xeon).", "Together these used 70 vCPU-minutes."]}}